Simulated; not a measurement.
{"formula": "LaMn3Cr4O12", "space_group": "Im-3", "property": "lattice thermal conductivity", "of": {"temperature_K": 600}, "method": {"name": "the phonons' Boltzmann equation with three-phonon, four-phonon and isotope scattering but none by spins, and wave-like tunnelling between branches, on forces from r²SCAN+U", "program": "The DFT code, phono3py 4.13 and FourPhonon 1.3, with our own scripts for the force constants and the isotopes' scattering", "known_error": "In our test of r²SCAN near 300 K on 44 crystals that are bonded in three dimensions, it lay typically 13% above single crystals' measured values and 50% above polycrystals', and one in ten was off by a factor of 2. None of those was a metal or a magnet, or held hydrogen. Our tests used an earlier version of our scripts."}, "notes": ["The crystal is taken as perfectly ordered, and any mixing of its elements on one kind of site, as in a solid solution, would usually lower the conductivity, and greatly if their masses differ widely.", "The conductivity is a mean over directions, for the perfect lattice as it is at 0 K, whether or not that survives to this temperature.", "The force constants were fitted to the forces in 26 randomly displaced supercells, with Born charges found by perturbation theory with PBEsol+U, on the crystal as relaxed in that, with a U of 2.8 eV on Cr and 3.9 eV on Mn.", "The strongest bonds set the cubic forces' share, which says little of a loosely held atom.", "The carriers' medians are weighted by the heat that each mode carries, and that of the free path needn't be the product of the other two. These medians follow whichever modes still carry the heat, so more scattering can raise them.", "Branches are counted from the lowest at each wavevector.", "The phonons' mesh has 343 wavevectors, and a listed mode's share of the heat is that of all its equivalent wavevectors together. The modes nearest Γ also stand for the longer waves that the mesh misses, so their shares, and those of the lowest frequencies, depend on the mesh.", "Tunnelling between branches is in the conductivity, and is left out of the shares of the heat and of the medians.", "The heat capacity and the diffusivity too are the vibrations' alone.", "Wavevectors q are in the reciprocal axes of the conventional cell.", "The remaining notes are on the crystal's structure and ground state.", "In our tests on oxides, the gap in r²SCAN with a U missed measured ones by 0.5 eV on average, and was about as often too wide as too narrow.", "r²SCAN+U can choose the wrong magnetic order, or give one to a crystal that really has none."], "values": {"conductivity_W_per_m_K": 8.0, "isotopically_pure_conductivity_W_per_m_K": 8.0, "conductivity_in_100_nm_grains_W_per_m_K": 4.9, "frequency_below_which_heat_is_carried_in_100_nm_grains_cm-1": {"50%": 95, "90%": 293}, "percent_of_heat_by_the_lowest_three_branches_in_100_nm_grains": 69, "lattice_thermal_diffusivity_mm2_per_s": 2.1, "isochoric_heat_capacity_MJ_per_m3_K": 3.75, "heat_carriers": {"median_free_path_nm": 51, "median_speed_km_per_s": 4.1, "median_lifetime_ps": 13, "percent_of_heat_capacity_that_carries_half_the_heat": 0.28}, "frequency_below_which_heat_is_carried_cm-1": {"50%": 70, "90%": 245}, "percent_of_heat_by_frequency_cm-1": {"0 to 50": 24, "50 to 100": 49, "100 to 150": 10, "150 to 200": 3, "200 to 250": 4, "250 to 300": 4, "300 to 350": 2, "over 350": 3}, "percent_of_heat_by_branch": {"1": 35, "2": 22, "3": 24, "4": 0, "5": 0, "6": 2, "7 to 60": 16}, "modes_that_carry_the_most_heat": [{"branch": 3, "at": "q = (1/7, 1/7, 0)", "equivalent_wavevectors": 12, "frequency_cm-1": 71, "speed_km_per_s": 7.5, "lifetime_ps": 19, "percent_of_heat": 18.2}, {"branch": 1, "at": "q = (1/7, 1/7, 0)", "equivalent_wavevectors": 12, "frequency_cm-1": 39, "speed_km_per_s": 4.2, "lifetime_ps": 60, "percent_of_heat": 17.7}, {"branch": 2, "at": "q = (1/7, 1/7, 0)", "equivalent_wavevectors": 12, "frequency_cm-1": 42, "speed_km_per_s": 4.4, "lifetime_ps": 18, "percent_of_heat": 6.0}, {"branch": 1, "at": "q = (2/7, 1/7, 1/7)", "equivalent_wavevectors": 24, "frequency_cm-1": 67, "speed_km_per_s": 3.9, "lifetime_ps": 13, "percent_of_heat": 5.1}, {"branch": 2, "at": "q = (2/7, 1/7, 1/7)", "equivalent_wavevectors": 24, "frequency_cm-1": 69, "speed_km_per_s": 3.9, "lifetime_ps": 11, "percent_of_heat": 4.2}, {"branch": 1, "at": "q = (2/7, 0, 0)", "equivalent_wavevectors": 6, "frequency_cm-1": 54, "speed_km_per_s": 4.1, "lifetime_ps": 31, "percent_of_heat": 3.8}, {"branch": 3, "at": "q = (2/7, 1/7, 1/7)", "equivalent_wavevectors": 24, "frequency_cm-1": 116, "speed_km_per_s": 5.5, "lifetime_ps": 4.8, "percent_of_heat": 3.7}, {"branch": 2, "at": "q = (2/7, 0, 0)", "equivalent_wavevectors": 6, "frequency_cm-1": 55, "speed_km_per_s": 4.1, "lifetime_ps": 23, "percent_of_heat": 2.8}], "heat_capacity_weighted_anharmonic_linewidth_percent_of_frequency": 2.2, "cubic_forces_at_classical_thermal_displacements_percent_of_harmonic": 18, "four_phonon_percent_of_heat_carrying_phonons_scattering": 7, "tunnelling_percent_of_conductivity": 8}, "structure": {"cell": {"a": 7.409}, "sites": [["La", "2a", 0, 0, 0], ["Mn", "6b", 0, 0.5, 0.5], ["Cr", "8c", 0.25, 0.25, 0.25], ["O", "24g", 0, 0.1772, 0.3098]], "relaxed_in": "r²SCAN+U (U = 1.7 eV on Mn and 1 eV on Cr)", "starting_structure": "a calculated one from the Materials Project"}, "ground_state": {"method": "r²SCAN+U", "program": "dft", "energy_above_hull_meV_per_atom": 0, "magnetic_order": "antiferromagnetic", "kind_of_order_is_decided_in_this_method": false}, "notes_on_the_results": {"notes": ["The isotopes' scattering is by Tamura's formula, with each atom's density of modes from our own sum over 16,666 wavevectors, in place of phono3py's widths.", "The forces are those of the antiferromagnetic state that was calculated, at 0 K. Its spins or orbitals then have less symmetry than the crystal, so the fit averages the force constants over their domains, and misses the harmonic forces by 3.8%. Heat that the spins carry is left out, and so is their scattering of phonons. That scattering would lower the lattice's part, above all where the spins are disordered. In our test at 300 K, MnF₂, MnO and MnTe, and NiO and Fe₂O₃ with a U, came out at 0.7 to 1.4 times their measured conductivities, but Cr₂O₃ at 3.4 times.", "The conductivity may not be converged, since the mesh of phonons has only 343 wavevectors.", "The conductivity would be 8% higher without four-phonon scattering, and unchanged in the relaxation-time approximation.", "Our own correction for the longest sound waves, which phono3py's mesh samples poorly, gives 20% of the conductivity.", "The grains' walls are taken to scatter every phonon. The conductivity in grains includes 0.62 W/(m K) of tunnelling, which was calculated again with the walls' scattering added to the modes' widths.", "Tunnelling isn't calculated again for the mean values without four-phonon scattering and with one isotope of each element, but is held at 0.61 W/(m K).", "By the fitted force constants, the lowest optical mode at Γ is 114 cm⁻¹, with 77% of its kinetic energy on Mn and 12% on La; and the lowest mode of the waves that double the cell, at N, is 104 cm⁻¹, moving the atoms mostly across the wavevector, with 59% of its kinetic energy on La, 21% on Mn and 12% on Cr. A mode can be low because its atoms are heavy, so these shares needn't show which atom is held most loosely.", "A separate calculation of its harmonic spectrum, by frozen waves, found no imaginary mode at its own wavevectors."]}, "run_times": {"this_property": ["Drawing of randomly displaced supercells: 4 s on 4 vCPUs (Intel Xeon).", "r²SCAN+U single point, 30 runs (spin-polarised): from 73 s (120 atoms, 6 k-points) to 10 min (200 atoms, 12 k-points) on 16 vCPUs (AMD EPYC), summing to 88 min.", "PBEsol+U single point, 2 runs (40 atoms, 3×3×3 k-mesh, spin-polarised): 18 to 21 s each on 4 vCPUs (AMD EPYC).", "PBEsol+U single point (40 atoms, 5×5×5 k-mesh, spin-polarised): 14 s on 16 vCPUs (AMD EPYC).", "PBEsol+U search for the lowest filling of the orbitals (40 atoms, 2×2×2 k-mesh, spin-polarised, light settings): 38 s on 4 vCPUs (AMD EPYC).", "PBEsol+U relaxation (40 atoms, 3×3×3 k-mesh, spin-polarised, 7 steps): 22 s on 16 vCPUs (AMD EPYC).", "PBEsol+U single point with band energies, 2 runs (40 atoms, 5×5×5 k-mesh, spin-polarised): 22 s (bands at 2 k-points) and 28 s (bands at 15 k-points) on 16 vCPUs (AMD EPYC).", "PBEsol+U DFPT permittivity and Born charges with their ground state (40 atoms, 54 k-points, further k-points of its own for the field's response, spin-polarised): 87 s on 16 vCPUs (AMD EPYC).", "phono3py and FourPhonon, phonon Boltzmann transport with three-phonon scattering and randomly sampled four-phonon processes, after a fit of force constants to given forces (20 atoms, 343 three-phonon q-points): 2.5 min on 16 vCPUs (AMD EPYC).", "Together these used 25 vCPU-hours."]}}